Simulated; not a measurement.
{"formula": "CsCrOsO6", "space_group": "P312", "property": "orbital make-up of the electronic states", "method": {"name": "r²SCAN, with Löwdin's projections of the states", "program": "our DFT code", "known_error": "In our tests on 61 crystals, our DFT code and VASP agreed within 0.05 eV on a centre and 1 point on a share nine times in ten, but another choice of orbitals often changes a share by 10 to 60% of itself, and typically moves a centre by 0.1 eV, or by 0.3 for an early metal's d and 0.7 for a metal's p."}, "notes": ["Our DFT code projects the states on free atoms' orbitals, made orthogonal by Löwdin's method, and our own script averages over energy, so counts and shares are approximate.", "A shell's centre is the mean energy of the middle 80% of its filled states, over all its element's atoms, and its marks are the means around their 10% and 90% points. Its count includes its share of the bonds, so a formally empty shell has one too.", "What a shell has below the lowest energy that is counted, as in the 2s bands of N, O and F, is left out, so its count can be short.", "Energies are from the valence-band top, and states are counted down to −12 eV, or −17 for Cs 5p. A shell may have gaps between its marks, so its centre is a mean and needn't be a level. Weight in a distant band can pull a mark far out, and the centre too.", "The shares of the highest filled and the lowest empty state are means over any states that are degenerate with them. Those within 0.3 eV can differ, since a flatter band nearby can outweigh that state.", "The rest of the states lies in shells that aren't named, such as most elements' outer s, or in no orbital, as between the atoms. Most metals' empty p shells aren't projected on, so their neighbours' counts and shares take in part of that weight.", "The empty d shell of Cs isn't projected on, so the other atoms' shares take in part of that weight.", "These states are calculated without spin–orbit coupling, which would split Cs 5p and Os 5d.", "The remaining notes are on the crystal's structure and ground state.", "r²SCAN can choose the wrong magnetic order, or give one to a crystal that really has none."], "caution": "The crystal's structure or ground state is in some doubt; see the notes after the results.", "values": {"filled_shells": {"Cs 5p": {"electrons_per_atom": 5.9, "centre_eV": -7.07, "lower_mark_eV": -7.6, "upper_mark_eV": -6.0}, "Cr 3d": {"electrons_per_atom": 4.0, "centre_eV": -2.71, "lower_mark_eV": -6.3, "upper_mark_eV": -0.3}, "Os 5d": {"electrons_per_atom": 4.8, "centre_eV": -6.44, "lower_mark_eV": -7.5, "upper_mark_eV": -2.0}, "O 2p": {"electrons_per_atom": 4.8, "centre_eV": -3.81, "lower_mark_eV": -7.0, "upper_mark_eV": -1.9}}, "shares_within_0.3_eV_of_the_valence_band_top_percent": {"Cr 3d": 49, "O 2p": 36, "Os 5d": 12, "the rest": 3}, "shares_within_0.3_eV_of_the_conduction_band_bottom_percent": {"O 2p": 47, "Os 5d": 42, "Cr 3d": 7, "the rest": 4}, "shares_of_the_highest_filled_state_percent": {"Cr 3d": 51, "O 2p": 38, "Os 5d": 8, "the rest": 3}, "shares_of_the_lowest_empty_state_percent": {"Os 5d": 44, "O 2p": 44, "Cr 3d": 7, "the rest": 5}}, "structure": {"cell": {"a": 5.125, "c": 6.635}, "sites": [["Cs", "1a", 0, 0, 0], ["Cr", "1d", "1/3", "2/3", 0.5], ["Os", "1f", "2/3", "1/3", 0.5], ["O", "6l", 0.3974, 0.0084, 0.6577]], "relaxed_in": "r²SCAN", "starting_structure": "a calculated one from the Alexandria database"}, "ground_state": {"method": "r²SCAN", "program": "our DFT code", "energy_above_hull_meV_per_atom": 108, "magnetic_order": "antiferromagnetic", "kind_of_order_is_decided_in_this_method": false}, "notes_on_the_results": {"notes": ["The highest energy at which Cs 5p holds most of the states is −7.27 eV, with no empty range between that and the next filled states.", "The remaining notes are on the crystal's structure and ground state.", "The magnetic order is undecided, since the states that were compared may fill their orbitals differently.", "In its magnetic order, a distortion shifts atoms by up to 0.02 Å, which is averaged out in the structure that is given.", "The ground state's band edges weren't searched for again with spin–orbit coupling, so its gap with that may be too wide.", "Without a U, the gap in r²SCAN of a compound with moments on an open d shell can be several times too narrow."]}, "run_times": {"this_property": ["Our DFT code, r²SCAN single point with density of states (36 atoms, 48 k-points, 384-point k-mesh for the density of states, spin-polarised): 12 min on 16 vCPUs (Intel Xeon)."]}}